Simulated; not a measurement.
{"subject": "a clean grain boundary", "material": "Hf (hcp)", "boundary": "(21-33) twin boundary", "method": "Plane-wave PAW DFT in our DFT code, at 0 K, without vibrations or spin–orbit coupling. The cell is a periodic bicrystal of 60 atoms, with two equivalent boundaries about 14 Å apart. r²SCAN relaxed its atoms (to 0.01 eV/Å, from a shaken start in place of the program's test for saddles) and its third vector, with the other two held at r²SCAN's bulk lattice. The boundary's energy is the bicrystal's excess over the perfect crystal, on the same k-points in the plane. The work of separation is the energy to part one boundary into two faces in the same repeat, so it has no plastic work and no larger reconstruction. The faces are as the cut leaves them, and may keep part of the boundary. r²SCAN relaxed the faces on a coarser mesh, and their energy is on the bicrystal's. The values in PBEsol and RPBE are single points on r²SCAN's structures, scaled evenly to each method's own bulk volume. The bicrystal's mesh has 66 k-points, a Gaussian smearing of 0.15 eV is extrapolated to none, and the smooth cutoff's middle is 450 eV in r²SCAN, 450 eV in PBEsol and 450 eV in RPBE. The search for lower electronic states was on for these energies.", "search": "Potentials only proposed the structures. 1,970 trials, many with annealing, varied the grains' slide and the boundary's number of atoms, in repeats of up to 2 coincidence cells. Most ran on the learned potential NEP89, and the learned potential PET-MAD ranked the best. The first two searches, which were independent, ended on the same energy. r²SCAN relaxed 3 candidates, and this is the lowest that ended soundly, or the simplest within 0.003 J/m² plus 0.7% of it. The cut is the weakest that the potential found among 34 flat and wavy ones.", "lab_check": "This sort missed its lab check, of clean boundaries in metals. The median of three of our higher-energy boundaries stood for a polycrystal. The energies were measured hot, and ours are at 0 K. Works of separation are unchecked.", "our_tests": "These are of samples from all our crystals. Of 62 boundaries searched again, about three times as long and from other seeds, 4 fell by 3 to 5% in energy and no other by over 1%. In 30, grains 1.7 times as thick changed the energy by 1.3% on average (at most 6.5%), and the excess volume by 0.03 Å (10% of its mean). Relaxing 13 again, with no symmetry and the program's own tolerances and test for saddles, left 12 within 0.5%, while one grain of the other transformed. On six, VASP's r²SCAN was within 3% of our DFT code's in the work of separation, and in the energy within 4%, or 0.003 J/m² for a twin of 0.02.", "doubts": ["Some of these results are doubtful; see the notes after them."], "geometry": {"relation": "The upper grain is the lower one turned by 180° about the boundary's normal.", "disorientation_deg": 67, "lower_grain's_directions": {"x": "[11-2-3]"}, "r²SCAN_lattice_constants_A": [3.198, 3.198, 5.047], "in_series": ["twins by 180° about the boundary's normal"]}, "boundary_energy_J_m2": {"r²SCAN": 0.917, "PBEsol": 0.822, "RPBE": 0.814}, "work_of_separation_J_m2": {"r²SCAN": 3.32, "PBEsol": 3.41, "RPBE": 2.81}, "agreement": "The methods agree on the sign of the boundary's energy, and span 11% of r²SCAN's value. The methods agree on the sign of the work of separation, and span 18% of r²SCAN's value.", "r²SCAN_plain_faces": {"about": "r²SCAN relaxed the perfect crystal's slab, 14 Å thick or more and in its smallest repeat, at the flat cut on this plane that the potential found weakest. Where the grains' planes differ, it's the mean of their two slabs. The work to those faces is the work of that cleaving less the boundary's energy.", "work_of_cleaving_the_perfect_crystal_J_m2": 4.22, "work_of_separation_to_those_faces_J_m2": 3.3}, "r²SCAN_form": {"about": "A bond joins atoms within 3.84 Å. An atom is disturbed if its nearest shells, of twelve or more atoms, lie, as a root mean square, over a tenth of the shortest bond from their places in either grain. A hole's radius is the distance from its middle to the nearest nucleus. Counts are for one boundary.", "excess_volume_A3_per_A2": 0.2, "repeat_in_coincidence_cells": 1, "repeat's_area_A2": 50.3, "the_boundary's_plane_is": "a mirror", "disturbed_atoms_per_nm2": 23.9, "net_bonds_missing_per_nm2": 8.0, "bonds_cut_in_separation_per_nm2": 35.8, "shortest_distances_A": {"bicrystal": {"Hf–Hf": 2.91}, "bulk": {"Hf–Hf": 3.13}}, "roomiest_hole's_radius_A": {"bicrystal": 2.39, "bulk": 2.24}}, "r²SCAN_sites": {"about": "The 12 most disturbed of the boundary's unlike sites, and then the bulk's.", "columns": ["element", "height_over_the_boundary_A", "in_each_repeat", "bonds", "shortest_bond_A", "mean_bond_A", "voronoi_volume_A3"], "rows": [["Hf", 0.0, 1, 10, 2.91, 3.05, 21.7], ["Hf", 0.0, 1, 11, 3.0, 3.11, 22.0], ["Hf", 0.0, 1, 12, 3.03, 3.34, 25.9], ["Hf", 0.0, 1, 13, 3.07, 3.33, 25.2], ["Hf", 1.51, 2, 11, 3.03, 3.15, 23.0], ["Hf", 1.49, 2, 11, 2.97, 3.13, 22.6], ["Hf", 2.38, 2, 12, 3.0, 3.2, 22.7], ["Hf", 2.6, 2, 11, 2.91, 3.11, 22.0], ["Hf", 3.03, 2, 12, 3.0, 3.23, 23.6], ["Hf", 3.06, 2, 12, 3.05, 3.21, 23.1], ["Hf", 5.0, 2, 12, 3.03, 3.16, 22.2], ["Hf", 5.15, 2, 12, 3.09, 3.16, 22.3], ["Hf", "bulk", null, 12, 3.13, 3.16, 22.4]]}, "r²SCAN_other_forms": [{"repeat_in_coincidence_cells": 1, "boundary_energy_J_m2": 0.935, "excess_volume_A3_per_A2": 0.22}, {"repeat_in_coincidence_cells": 1, "boundary_energy_J_m2": 0.948, "excess_volume_A3_per_A2": 0.11}], "r²SCAN_structure": {"about": "The relaxed bicrystal, in Cartesian Å. One boundary lies at z = 13.53, and the other at about 0.", "cell": [[5.975, 0.0, 0.0], [0.856, 8.419, 0.0], [0.0, 0.0, 27.067]], "atoms": ["Hf 0.65 0.16 0.00", "Hf 3.62 0.95 0.00", "Hf 0.65 5.50 0.00", "Hf 3.57 6.36 0.00", "Hf 4.52 3.79 1.49", "Hf 1.53 2.90 1.51", "Hf 5.38 6.84 2.38", "Hf 2.37 5.85 2.60", "Hf 2.33 0.37 3.03", "Hf 5.32 1.30 3.06", "Hf 6.16 4.23 4.03", "Hf 3.18 3.30 4.21", "Hf 1.10 7.21 5.00", "Hf 4.08 6.30 5.15", "Hf 1.05 1.69 5.74", "Hf 4.03 0.78 5.85", "Hf 1.91 4.67 6.68", "Hf 4.92 3.75 6.85", "Hf 2.80 7.64 7.68", "Hf 5.78 6.73 7.79", "Hf 2.75 2.12 8.39", "Hf 5.73 1.21 8.53", "Hf 3.65 5.12 9.32", "Hf 0.67 4.19 9.50", "Hf 1.51 7.12 10.48", "Hf 4.50 8.05 10.51", "Hf 4.46 2.57 10.93", "Hf 1.45 1.57 11.15", "Hf 5.30 5.51 12.02", "Hf 2.31 4.63 12.05", "Hf 6.18 8.25 13.53", "Hf 3.21 7.47 13.53", "Hf 6.18 2.91 13.53", "Hf 3.27 2.06 13.53", "Hf 2.31 4.63 15.02", "Hf 5.30 5.51 15.05", "Hf 1.45 1.57 15.91", "Hf 4.46 2.57 16.14", "Hf 4.50 8.05 16.56", "Hf 1.51 7.12 16.59", "Hf 0.67 4.19 17.57", "Hf 3.65 5.12 17.75", "Hf 5.73 1.21 18.53", "Hf 2.75 2.12 18.68", "Hf 5.78 6.73 19.28", "Hf 2.80 7.64 19.38", "Hf 4.92 3.75 20.22", "Hf 1.91 4.67 20.38", "Hf 4.03 0.78 21.22", "Hf 1.05 1.69 21.32", "Hf 4.08 6.30 21.92", "Hf 1.10 7.21 22.07", "Hf 3.18 3.30 22.85", "Hf 6.16 4.23 23.03", "Hf 5.32 1.30 24.01", "Hf 2.33 0.37 24.04", "Hf 2.37 5.85 24.46", "Hf 5.38 6.84 24.69", "Hf 1.53 2.90 25.55", "Hf 4.52 3.79 25.58"]}, "notes_on_the_results": {"doubts": ["The grains are distorted even in their middles (an atom's neighbours lie up to 0.14 Å from their places), so the two boundaries interact. ", "Its other forms may differ from it only in their grains' thickness.", "In r²SCAN the cleaved cell is spin-polarised."]}, "run_times": ["search for the boundary's low forms, on the learned potential NEP89 (in LAMMPS) and the learned potential PET-MAD, 2 runs: 298 to 316 s each on 16 vCPUs (Intel Xeon).", "r²SCAN relaxation of the bulk, in our DFT code (2 atoms): 24 s on 16 vCPUs (AMD EPYC).", "r²SCAN relaxation of one form of the boundary, with single points of it and of the perfect crystal, in our DFT code, 3 runs (60 to 64 atoms): 447 to 607 s each on 16 vCPUs (AMD EPYC, Intel Xeon 6975P-C).", "r²SCAN single points of the bicrystal and the perfect crystal, in our DFT code (60 atoms): 1,714 s on 16 vCPUs (Intel Xeon).", "search for the weakest cut, on the learned potential PET-MAD (60 atoms): 39 s on 16 vCPUs (Intel Xeon).", "r²SCAN relaxation and single point of the cleaved cell, in our DFT code (60 atoms): 7,652 s on 16 vCPUs (Intel Xeon).", "PBEsol relaxation of the bulk, in our DFT code (2 atoms): 19 s on 16 vCPUs (AMD EPYC).", "PBEsol single points of the bicrystal and the perfect crystal, in our DFT code (60 atoms): 42 s on one H100.", "PBEsol single point of the cleaved cell, in our DFT code (60 atoms): 33 s on one H100.", "RPBE relaxation of the bulk, in our DFT code (2 atoms): 31 s on 16 vCPUs (Intel Xeon).", "RPBE single points of the bicrystal and the perfect crystal, in our DFT code (60 atoms): 46 s on one H100.", "RPBE single point of the cleaved cell, in our DFT code (60 atoms): 43 s on one H100.", "r²SCAN single points of the bicrystal and the perfect crystal, in our DFT code, 2 runs (64 atoms): 49 to 53 s each on one H100.", "search for the perfect crystal's weakest flat cut, on the learned potential PET-MAD (32 atoms): 17 s on 8 vCPUs (Intel Xeon).", "r²SCAN relaxation and single point of the cleaved cell, in our DFT code (32 atoms): 87 s on one H100."]}